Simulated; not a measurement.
{"subject": "Diffusion of Ti in place of Cu, with one Cu vacancy, along the (112)[1-10] symmetric tilt boundary of CuAl2 (θ phase)", "series": ["Vacancies, alone or with a guest, diffusing along the (112)[1-10] symmetric tilt boundary of CuAl2 (θ phase), in which the moving element changes", "Diffusion of Ti in place of Cu, with one Cu vacancy, along grain boundaries of CuAl2 (θ phase), in which the boundary changes"], "method": "Plane-wave PAW r²SCAN, at a cutoff of 450 eV, with no spin–orbit coupling, zero-point energy, tunnelling or entropy. The periodic cell has 138 sites and one defect, 9.8 Å from its images. Its size is fixed, as are the atoms at its second boundary, 12.1 Å away. The perfect crystal's cell has 96 sites, and meshes that are about as dense. A learned potential proposed the defect's forms and the hops between them, some of several atoms at once, within about 4.5 Å of the boundary. An optimiser of ours then relaxed on r²SCAN's forces the forms that might be lowest, and the forms and saddles of the lowest routes, aiming at 0.03 eV/Å, on 6 k-points and with a Gaussian smearing of 0.25 eV. It passed by those of the host's hops that the potential, corrected by the case's DFT results, put about 0.3 eV or more under their route's top. For some lesser hop it found only a path that stays under the route's top, and no saddle. Hops in which atoms pass from site to site in a ring round the cell, or that take an antisite about half its width from the rest of the defect, were left out. Each relaxed hop was traced from end to end, in steps that move no atom by more than about 1 Å, so a short one may have no points but its ends and its top. No frequencies were calculated. Each energy is a single point on 31 k-points, with a search for lower electronic states, extrapolated from a smearing of 0.15 eV. There the program solves a few k-points and interpolates to the rest, and the search's trials take a coarser mesh. The other methods are such single points on r²SCAN's deciding structures, on 31 k-points, scaled to their own volume of CuAl2: PBEsol (360 eV, lengths × 1.0011) and RPBE (360 eV, lengths × 1.0199). Lengths, charges and moments are r²SCAN's. A route is a chain of hops that carries Ti on without end, at least partly along the named direction, and its migration barrier is its highest point over that defect's lowest form. A guest and its vacancy or extra atom travel together, within about half the cell's width, so routes on which they part are left out. Of the host's atoms only Cu was sent from site to site, so forms and routes with antisites weren't sought, though any that turned up count. They could raise or lower the barrier. Each migration barrier counts from the lowest state in its own cell, so where the boundary binds the mover it can have a higher one than the crystal and still carry more.", "known_errors": "In random cases without a gap, a second search, twice as hard and on another potential, changed the easiest direction's value by 0.03 eV on average (2% of the mean value), and by over 0.1 eV in 4 of 32, and the other direction's by 0.02 eV on average (1% of the mean value), and by over 0.1 eV in 3 of 32. In tests, mostly of metals' grain boundaries, a new search in a cell of about twice the area changed the easiest direction's value by 0.15 eV on average (8% of the mean value), and by over 0.1 eV in 7 of 12, and the other direction's by 0.13 eV on average (6% of the mean value), and by over 0.1 eV in 3 of 11. One ordered boundary or interface at 0 K isn't a real one, which is more disordered and has many routes. ", "lab_check": "Too few measurements could be compared to pass or fail our migration barriers in conducting compounds. The mean error of r²SCAN was 1.56 eV for 3 loosely measured activation energies of guests in films of TiN (205% of their size, with all of ours too high). Such measurements disagree widely, and a film may have open gaps between its grains.", "clean_boundary": {"method": "r²SCAN", "crystal": "θ phase", "disorientation_deg": 59.03, "energy_J_m2": 0.232, "excess_volume_A": 0.06, "roomiest_hole_radius_A": 2.33, "roomiest_hole_radius_in_the_bulk_A": 1.85, "repeat_in_coincidence_cells": 2, "found_by": "A search of 14,672 trials on interatomic potentials, ranked by the learned PET-MAD, varied the grains' slide, the boundary's number of atoms and its repeat, at the crystal's composition. r²SCAN relaxed the lowest candidates, and this is the lowest of those that ended soundly, or the simplest that ties with it."}, "doubts": ["At the boundary a lone Cu vacancy's lowest route passes through antisites in r²SCAN. Those weren't sought systematically beside the guest, so the guest's barrier may be too high, and its values don't compare with that vacancy's.", "Some of these results are doubtful; see the notes after them."], "in_the_perfect_crystal": [{"defect": "Ti in place of Cu, with one Cu vacancy", "searched": {"PET-MAD": {"starts": 111, "forms": 36, "paths": 188}, "r²SCAN": {"forms": 8, "paths": 2}}, "forms": [{"form": "A", "Ti": {"neighbours_A": {"Al": [2.82, 2.82, 2.84, 2.84, 2.94, 2.94, 2.96, 2.96], "Cu": [3.18, 3.18, 3.19, 3.19, 3.23, 3.23]}, "next_atom_beyond_those_A": 3.61, "Voronoi_volume_A3": 19.1, "from_the_nearest_Cu_site_A": 3.22, "Bader_charge_e": 1.16, "moment_muB": 0.0}, "antisites": ["Al on Cu, 2.6 Å from the empty site", "Al on Cu, 4.2 Å from the empty site"], "atoms_between_sites": ["Ti"], "element_of_the_empty_site": "Al", "emptiest_Cu_site_before_it_was_emptied": {"neighbours_A": {"Cu": [2.4, 2.4], "Al": [2.56, 2.56, 2.56, 2.56, 2.56, 2.56, 2.56, 2.56]}, "next_atom_beyond_those_A": 4.24, "Voronoi_volume_A3": 12.1}, "nearest_atom_to_that_site_now_A": 0.3, "Ti_to_that_A": 3.23, "host_atoms_well_off_their_sites": 2, "over_the_lowest_form_eV": {"r²SCAN": 0.0}}, {"form": "B", "Ti": {"neighbours_A": {"Al": [2.81, 2.82, 2.85, 2.85, 2.94, 2.95, 2.97, 2.97], "Cu": [3.18, 3.18, 3.19, 3.21, 3.21, 3.21]}, "next_atom_beyond_those_A": 3.61, "Voronoi_volume_A3": 19.1, "from_the_nearest_Cu_site_A": 3.22, "Bader_charge_e": 1.17, "moment_muB": -0.0}, "antisites": ["Al on Cu, 2.6 Å from the empty site", "Al on Cu, 4.2 Å from the empty site"], "atoms_between_sites": ["Ti"], "element_of_the_empty_site": "Al", "emptiest_Cu_site_before_it_was_emptied": {"neighbours_A": {"Cu": [2.4, 2.4], "Al": [2.56, 2.56, 2.56, 2.56, 2.56, 2.56, 2.56, 2.56]}, "next_atom_beyond_those_A": 4.24, "Voronoi_volume_A3": 12.1}, "nearest_atom_to_that_site_now_A": 0.29, "Ti_to_that_A": 3.23, "host_atoms_well_off_their_sites": 2, "over_the_lowest_form_eV": {"r²SCAN": 0.0}}, {"form": "C", "Ti": {"neighbours_A": {"Al": [2.65, 2.74, 2.86, 2.87, 2.89, 2.91, 2.98, 3.03, 3.08, 3.19], "Cu": [2.81, 2.82, 2.86]}, "next_atom_beyond_those_A": 3.65, "Voronoi_volume_A3": 16.9, "from_the_nearest_Cu_site_A": 2.78, "moment_muB": -0.0}, "antisites": ["Al on Cu, 6.5 Å from the empty site", "Ti on Al, 4.2 Å from the empty site"], "element_of_the_empty_site": "Cu", "emptiest_Cu_site_before_it_was_emptied": {"neighbours_A": {"Cu": [2.4, 2.4], "Al": [2.56, 2.56, 2.56, 2.56, 2.56, 2.56, 2.56, 2.56]}, "next_atom_beyond_those_A": 4.24, "Voronoi_volume_A3": 12.1}, "nearest_atom_to_that_site_now_A": 0.04, "Ti_to_that_A": 2.78, "host_atoms_well_off_their_sites": 1, "over_the_lowest_form_eV": {"r²SCAN": 0.01}}, {"form": "D", "Ti": {"neighbours_A": {"Al": [2.66, 2.75, 2.85, 2.87, 2.87, 2.88, 2.95, 3.02, 3.03, 3.08], "Cu": [2.77, 2.86]}, "next_atom_beyond_those_A": 3.7, "Voronoi_volume_A3": 17.1, "from_the_nearest_Cu_site_A": 2.82, "moment_muB": 0.0}, "antisites": ["Al on Cu, 4.2 Å from the empty site", "Ti on Al, 2.6 Å from the empty site"], "element_of_the_empty_site": "Cu", "emptiest_Cu_site_before_it_was_emptied": {"neighbours_A": {"Cu": [2.4, 2.4], "Al": [2.56, 2.56, 2.56, 2.56, 2.56, 2.56, 2.56, 2.56]}, "next_atom_beyond_those_A": 4.24, "Voronoi_volume_A3": 12.1}, "nearest_atom_to_that_site_now_A": 0.09, "Ti_to_that_A": 2.83, "host_atoms_well_off_their_sites": 1, "over_the_lowest_form_eV": {"r²SCAN": 0.27}}, {"form": "E", "Ti": {"neighbours_A": {"Cu": [2.42, 2.42], "Al": [2.62, 2.62, 2.64, 2.65, 2.67, 2.68, 2.7, 2.71]}, "next_atom_beyond_those_A": 4.12, "Voronoi_volume_A3": 13.4, "from_the_nearest_Cu_site_A": 0.16, "Bader_charge_e": 0.7, "moment_muB": 0.0}, "emptiest_Cu_site_before_it_was_emptied": {"neighbours_A": {"Cu": [2.4, 2.4], "Al": [2.56, 2.56, 2.56, 2.56, 2.56, 2.56, 2.56, 2.56]}, "next_atom_beyond_those_A": 4.24, "Voronoi_volume_A3": 12.1}, "nearest_atom_to_that_site_now_A": 2.36, "Ti_to_that_A": 4.09, "over_the_lowest_form_eV": {"r²SCAN": 1.0}}], "main_hops": [{"hop": 1, "between_forms": ["D", "E"], "atoms_that_move_A": [["Ti", 2.69], ["Al", 2.29]], "Ti_at_the_top": {"neighbours_A": {"Cu": [2.42, 2.56], "Al": [2.63, 2.65, 2.65, 2.66, 2.66, 2.81, 2.85, 2.88]}, "next_atom_beyond_those_A": 3.5, "Voronoi_volume_A3": 14.7, "Bader_charge_e": 0.85, "moment_muB": 0.0}, "top_over_its_two_ends_eV": {"r²SCAN": [0.94, 0.21]}, "top_over_the_lowest_form_eV": {"r²SCAN": 1.2}}], "lowest_route_in_any_direction": {"hops_in_a_repeat": 14, "repeat_A": 4.8, "highest_hop": 1, "migration_barrier_eV": {"r²SCAN": 1.2, "PBEsol": 0.84, "RPBE": 0.93}}}], "at_the_boundary": [{"defect": "Ti in place of Cu, with one Cu vacancy", "searched": {"PET-MAD": {"starts": 716, "forms": 608, "paths": 790}, "r²SCAN": {"forms": 85, "paths": 55, "further_tops_looked_at": 24}}, "forms": [{"form": "A", "Ti": {"height_A": 0.09, "neighbours_A": {"Cu": [2.51, 2.82], "Al": [2.58, 2.65, 2.73, 2.75, 2.81, 2.82, 2.85, 2.87, 2.88, 3.14]}, "next_atom_beyond_those_A": 3.53, "Voronoi_volume_A3": 15.1, "from_the_nearest_Cu_site_A": 0.46, "moment_muB": 0.0}, "emptiest_Cu_site_before_it_was_emptied": {"height_A": 0.21, "neighbours_A": {"Al": [2.39, 2.44, 2.45, 2.52, 2.56, 2.6, 2.69], "Cu": [2.52, 2.74, 2.98]}, "next_atom_beyond_those_A": 3.19, "Voronoi_volume_A3": 13.1}, "nearest_atom_to_that_site_now_A": 2.08, "Ti_to_that_A": 3.4, "over_the_lowest_form_eV": {"r²SCAN": 0.0}}, {"form": "B", "Ti": {"height_A": 0.08, "neighbours_A": {"Cu": [2.51, 2.82], "Al": [2.58, 2.65, 2.73, 2.74, 2.81, 2.82, 2.85, 2.87, 2.87, 3.13]}, "next_atom_beyond_those_A": 3.54, "Voronoi_volume_A3": 15.1, "from_the_nearest_Cu_site_A": 0.26, "moment_muB": 0.0}, "emptiest_Cu_site_before_it_was_emptied": {"height_A": 0.21, "neighbours_A": {"Al": [2.39, 2.44, 2.45, 2.52, 2.56, 2.6, 2.69], "Cu": [2.52, 2.74, 2.98]}, "next_atom_beyond_those_A": 3.19, "Voronoi_volume_A3": 13.1}, "nearest_atom_to_that_site_now_A": 2.18, "Ti_to_that_A": 4.03, "over_the_lowest_form_eV": {"r²SCAN": 0.02}}, {"form": "C", "Ti": {"height_A": 1.19, "neighbours_A": {"Cu": [2.68, 2.68, 3.04], "Al": [2.73, 2.73, 2.78, 2.79, 2.88, 2.92, 2.95, 2.98, 3.16, 3.16, 3.26, 3.37]}, "next_atom_beyond_those_A": 4.25, "Voronoi_volume_A3": 16.1, "from_the_nearest_Cu_site_A": 2.45, "moment_muB": 0.0}, "antisites": ["Ti on Al, 4.4 Å from the empty site"], "atoms_between_sites": ["Al", "Al", "Al", "Al", "Al", "Cu"], "element_of_the_empty_site": "Al", "emptiest_Cu_site_before_it_was_emptied": {"height_A": 0.03, "neighbours_A": {"Al": [2.43, 2.46, 2.58, 2.59, 2.62, 2.66, 2.77], "Cu": [2.48, 2.72]}, "next_atom_beyond_those_A": 3.1, "Voronoi_volume_A3": 13.8}, "nearest_atom_to_that_site_now_A": 1.21, "Ti_to_that_A": 4.52, "host_atoms_well_off_their_sites": 6, "over_the_lowest_form_eV": {"r²SCAN": 0.06}}, {"form": "D", "Ti": {"height_A": 0.01, "neighbours_A": {"Cu": [2.55, 2.96, 2.97], "Al": [2.6, 2.72, 2.74, 2.77, 2.78, 2.8, 2.86, 2.88, 2.9]}, "next_atom_beyond_those_A": 3.32, "Voronoi_volume_A3": 15.4, "from_the_nearest_Cu_site_A": 0.5, "moment_muB": 0.0}, "emptiest_Cu_site_before_it_was_emptied": {"height_A": 0.07, "neighbours_A": {"Al": [2.41, 2.54, 2.56, 2.61, 2.66, 2.69, 2.83, 2.87, 2.92], "Cu": [2.5, 2.89]}, "next_atom_beyond_those_A": 3.44, "Voronoi_volume_A3": 13.9}, "nearest_atom_to_that_site_now_A": 2.28, "Ti_to_that_A": 4.85, "over_the_lowest_form_eV": {"r²SCAN": 0.1}}, {"form": "E", "Ti": {"height_A": 0.17, "neighbours_A": {"Cu": [2.5, 2.73], "Al": [2.72, 2.73, 2.74, 2.74, 2.8, 2.83, 2.83, 2.99, 2.99, 3.01, 3.05]}, "next_atom_beyond_those_A": 3.48, "Voronoi_volume_A3": 15.2, "from_the_nearest_Cu_site_A": 2.25, "moment_muB": 0.0}, "antisites": ["Al on Cu, 3.7 Å from the empty site", "Ti on Al, 4.0 Å from the empty site"], "atoms_between_sites": ["Al", "Cu"], "element_of_the_empty_site": "Cu", "emptiest_Cu_site_before_it_was_emptied": {"height_A": 0.03, "neighbours_A": {"Al": [2.43, 2.46, 2.58, 2.59, 2.62, 2.66, 2.77], "Cu": [2.48, 2.72]}, "next_atom_beyond_those_A": 3.1, "Voronoi_volume_A3": 13.8}, "nearest_atom_to_that_site_now_A": 0.3, "Ti_to_that_A": 2.75, "host_atoms_well_off_their_sites": 3, "over_the_lowest_form_eV": {"r²SCAN": 0.24}}, {"form": "F", "Ti": {"height_A": 0.06, "neighbours_A": {"Cu": [2.57, 3.02], "Al": [2.6, 2.7, 2.73, 2.76, 2.77, 2.81, 2.82, 2.85, 2.9]}, "next_atom_beyond_those_A": 3.34, "Voronoi_volume_A3": 15.7, "from_the_nearest_Cu_site_A": 0.54, "moment_muB": 0.0}, "emptiest_Cu_site_before_it_was_emptied": {"height_A": 1.85, "neighbours_A": {"Al": [2.49, 2.52, 2.52, 2.56, 2.56, 2.61, 2.68, 2.76, 2.94], "Cu": [2.53, 2.72]}, "next_atom_beyond_those_A": 3.91, "Voronoi_volume_A3": 13.0}, "nearest_atom_to_that_site_now_A": 2.16, "Ti_to_that_A": 2.92, "over_the_lowest_form_eV": {"r²SCAN": 0.65}}, {"form": "G", "Ti": {"height_A": 0.13, "neighbours_A": {"Al": [2.57, 2.62, 2.65, 2.69, 2.78, 2.81, 2.88, 2.88, 2.91, 3.11], "Cu": [2.75]}, "next_atom_beyond_those_A": 3.27, "Voronoi_volume_A3": 15.7, "from_the_nearest_Cu_site_A": 0.63, "moment_muB": 0.0}, "antisites": ["Al on Cu, 5.0 Å from the empty site", "Cu on Al, 4.1 Å from the empty site"], "atoms_between_sites": ["Al"], "element_of_the_empty_site": "Al", "emptiest_Cu_site_before_it_was_emptied": {"height_A": 1.54, "neighbours_A": {"Al": [2.43, 2.48, 2.53, 2.54, 2.66, 2.66, 2.7, 2.71, 3.12], "Cu": [2.51, 2.74]}, "next_atom_beyond_those_A": 4.03, "Voronoi_volume_A3": 13.1}, "nearest_atom_to_that_site_now_A": 0.41, "Ti_to_that_A": 3.11, "host_atoms_well_off_their_sites": 3, "over_the_lowest_form_eV": {"r²SCAN": 0.8}}, {"form": "H", "Ti": {"height_A": 1.08, "neighbours_A": {"Al": [2.56, 2.72, 2.74, 2.82, 2.9, 2.91, 2.95, 3.11, 3.14, 3.16, 3.28], "Cu": [2.59, 2.79, 2.94]}, "next_atom_beyond_those_A": 4.02, "Voronoi_volume_A3": 15.8, "from_the_nearest_Cu_site_A": 2.3, "moment_muB": 0.0}, "antisites": ["Ti on Al, 4.5 Å from the empty site"], "atoms_between_sites": ["Al", "Al", "Al", "Cu"], "element_of_the_empty_site": "Cu", "emptiest_Cu_site_before_it_was_emptied": {"height_A": 0.03, "neighbours_A": {"Al": [2.43, 2.46, 2.58, 2.59, 2.62, 2.66, 2.77], "Cu": [2.48, 2.72]}, "next_atom_beyond_those_A": 3.1, "Voronoi_volume_A3": 13.8}, "nearest_atom_to_that_site_now_A": 2.33, "Ti_to_that_A": 4.19, "host_atoms_well_off_their_sites": 2, "over_the_lowest_form_eV": {"r²SCAN": 1.13}}, {"form": "I", "Ti": {"height_A": 0.17, "neighbours_A": {"Al": [2.51, 2.62, 2.62, 2.62, 2.66, 2.7, 2.7, 2.83, 3.04, 3.17], "Cu": [3.01, 3.18]}, "next_atom_beyond_those_A": 4.24, "Voronoi_volume_A3": 15.2, "from_the_nearest_Cu_site_A": 0.26, "moment_muB": 0.0}, "antisites": ["Al on Cu, 4.0 Å from the empty site"], "atoms_between_sites": ["Al", "Cu", "Cu"], "element_of_the_empty_site": "Cu", "emptiest_Cu_site_before_it_was_emptied": {"height_A": 1.95, "neighbours_A": {"Cu": [2.46, 2.52], "Al": [2.46, 2.51, 2.54, 2.55, 2.56, 2.57, 2.62, 2.66]}, "next_atom_beyond_those_A": 3.76, "Voronoi_volume_A3": 12.6}, "nearest_atom_to_that_site_now_A": 2.27, "Ti_to_that_A": 2.46, "host_atoms_well_off_their_sites": 3, "over_the_lowest_form_eV": {"r²SCAN": 1.35}}], "main_hops": [{"hop": 1, "between_forms": ["one that isn't listed", "one that isn't listed"], "atoms_that_move_A": [["Cu", 2.61], ["Al", 1.83], ["Al", 1.57], ["Al", 0.93]], "Cu_at_the_top": {"height_A": 0.26, "neighbours_A": {"Al": [2.31, 2.36, 2.37, 2.5, 2.58, 2.79], "Cu": [2.52]}, "next_atom_beyond_those_A": 3.1, "Voronoi_volume_A3": 14.3, "moment_muB": -0.0}, "top_over_the_lowest_form_eV": {"r²SCAN": 2.14}}, {"hop": 2, "between_forms": ["H", "E"], "atoms_that_move_A": [["Ti", 2.53], ["Al", 2.39], ["Al", 2.26], ["Al", 1.66], ["Al", 0.94]], "Ti_at_the_top": {"height_A": 0.48, "neighbours_A": {"Cu": [2.44, 2.66, 2.9], "Al": [2.6, 2.68, 2.85, 2.94, 3.03, 3.04]}, "next_atom_beyond_those_A": 3.31, "Voronoi_volume_A3": 18.0, "moment_muB": 0.49}, "top_over_its_two_ends_eV": {"r²SCAN": [1.08, 1.97]}, "top_over_the_lowest_form_eV": {"r²SCAN": 2.21}}, {"hop": 3, "between_forms": ["F", "D"], "atoms_that_move_A": [["Cu", 3.85]], "Cu_at_the_top": {"height_A": 0.08, "neighbours_A": {"Al": [2.28, 2.37, 2.38, 2.49, 2.53, 2.7, 2.78]}, "next_atom_beyond_those_A": 3.35, "Voronoi_volume_A3": 15.1, "moment_muB": -0.0}, "top_over_its_two_ends_eV": {"r²SCAN": [1.59, 2.14]}, "top_over_the_lowest_form_eV": {"r²SCAN": 2.24}}, {"hop": 4, "between_forms": ["one that isn't listed", "one that isn't listed"], "atoms_that_move_A": [["Cu", 2.85], ["Al", 1.22], ["Al", 0.96], ["Ti", 0.86]], "Ti_at_the_top": {"height_A": 0.14, "neighbours_A": {"Al": [2.63, 2.65, 2.65, 2.71, 2.71, 2.72, 2.92, 2.95, 3.01], "Cu": [2.74, 2.74, 2.88]}, "next_atom_beyond_those_A": 4.0, "Voronoi_volume_A3": 15.2, "moment_muB": 0.0}, "top_over_the_lowest_form_eV": {"r²SCAN": 2.35}}, {"hop": 5, "between_forms": ["one that isn't listed", "one that isn't listed"], "atoms_that_move_A": [["Cu", 2.6], ["Al", 2.1], ["Al", 2.07], ["Cu", 2.04]], "Cu_at_the_top": {"height_A": 0.06, "neighbours_A": {"Al": [2.4, 2.44, 2.47, 2.57, 2.7], "Ti": [2.61], "Cu": [2.71]}, "next_atom_beyond_those_A": 3.09, "Voronoi_volume_A3": 15.4, "moment_muB": -0.0}, "top_over_the_lowest_form_eV": {"r²SCAN": 2.37}}, {"hop": 6, "between_forms": ["G", "I"], "atoms_that_move_A": [["Cu", 2.9], ["Al", 1.62], ["Cu", 1.61], ["Al", 1.03]], "Cu_at_the_top": {"height_A": 1.14, "neighbours_A": {"Al": [2.25, 2.31, 2.38, 2.53, 2.7], "Cu": [2.56]}, "next_atom_beyond_those_A": 2.95, "Voronoi_volume_A3": 14.6, "moment_muB": 0.0}, "top_over_its_two_ends_eV": {"r²SCAN": [1.59, 1.04]}, "top_over_the_lowest_form_eV": {"r²SCAN": 2.39}}], "lowest_route_along_[1-10]": {"highest_hop": 6, "migration_barrier_eV": {"r²SCAN": 2.39, "PBEsol": 2.36, "RPBE": 2.03}}, "lowest_route_along_[11-1]": {"highest_hop": 3, "migration_barrier_eV": {"r²SCAN": 2.24, "PBEsol": 2.25, "RPBE": 1.93}}}], "result": {"in the perfect crystal": {"migration_barrier_eV": {"r²SCAN": 1.2, "PBEsol": 0.84, "RPBE": 0.93}}, "along [1-10]": {"migration_barrier_eV": {"r²SCAN": 2.39, "PBEsol": 2.36, "RPBE": 2.03}}, "along [11-1]": {"migration_barrier_eV": {"r²SCAN": 2.24, "PBEsol": 2.25, "RPBE": 1.93}}, "easiest_top_over_the_lowest_state_in_the_perfect_crystal_eV": {"r²SCAN": 1.33, "PBEsol": 1.07, "RPBE": 1.08}, "easiest_direction_less_the_perfect_crystal_eV": {"r²SCAN": 1.04, "PBEsol": 1.4, "RPBE": 1.0}, "with_the_segregation_energy_counted": {"about": "That difference plus the segregation energy is the change in the activation energy of the flux that this defect carries, while it's dilute and in equilibrium with the perfect crystal. A strongly bound one soon fills its sites, and then gains less. Another defect may carry more.", "easiest_direction_less_the_perfect_crystal_eV": {"r²SCAN": 0.13, "PBEsol": 0.23, "RPBE": 0.16}, "agreement": "The methods agree on the sign. In r²SCAN, PBEsol and RPBE that flux has a higher activation energy along the boundary. They span 0.10 eV, or 43% of the largest."}, "log10_rates": {"about": "The common logarithm of (kT/h) exp(−E/kT), per second, with that migration barrier as E. The prefactor is assumed, and entropies and correlation are left out, so it may be off by a few powers of ten. It's for a defect that is already there.", "at_100_C": {"easiest direction": {"r²SCAN": -17.4, "PBEsol": -17.5, "RPBE": -13.2, "spread": 4.3}, "perfect crystal": {"r²SCAN": -3.3, "PBEsol": 1.5, "RPBE": 0.3, "spread": 4.8}}, "at_400_C": {"easiest direction": {"r²SCAN": -3.6, "PBEsol": -3.7, "RPBE": -1.3, "spread": 2.4}, "perfect crystal": {"r²SCAN": 4.2, "PBEsol": 6.9, "RPBE": 6.2, "spread": 2.7}}}}, "structures": {"of": "Ti in place of Cu, with one Cu vacancy, at the boundary, relaxed in r²SCAN", "cell_A": [[8.4873, 4.8752, 0.0], [0.0, 9.7504, 0.0], [0.0, 0.0, 24.1337]], "boundary_at_z_A": 12.07, "symbols": "Al Al Al Al Al Al Al Al Al Al Al Al Al Al Al Cu Cu Cu Cu Cu Cu Cu Cu Cu Cu Cu Al Al Al Al Al Al Al Al Al Al Al Al Al Al Al Al Al Al Al Al Al Al Al Al Al Al Al Al Al Al Al Al Al Al Al Al Al Al Al Al Al Al Al Al Al Al Al Al Al Al Al Al Al Al Al Al Al Al Al Al Al Al Al Al Al Al Al Al Al Al Al Al Al Al Al Al Al Cu Cu Cu Cu Cu Cu Cu Cu Cu Cu Cu Cu Cu Cu Cu Cu Cu Cu Cu Cu Cu Cu Cu Cu Cu Cu Cu Cu Cu Cu Cu Cu Cu Ti", "lowest_form_A": [[5.26, 6.21, 0.24], [5.37, 11.35, 0.3], [1.02, 3.48, 0.87], [1.04, 8.43, 1.06], [6.68, 4.68, 1.79], [3.84, 9.62, 1.83], [6.82, 9.65, 1.85], [3.94, 4.65, 1.85], [4.6, 9.84, 22.17], [7.44, 8.48, 22.81], [7.35, 13.24, 23.09], [3.24, 3.05, 23.46], [3.14, 7.98, 23.46], [8.26, 5.86, 23.91], [8.46, 10.73, 23.94], [2.21, 10.49, 0.03], [5.4, 8.66, 0.21], [7.33, 7.24, 1.54], [7.44, 12.09, 1.56], [3.24, 7.19, 1.64], [3.24, 2.31, 1.65], [5.28, 12.27, 22.18], [5.28, 7.36, 22.19], [1.08, 7.25, 22.24], [1.07, 2.35, 22.29], [2.49, 5.52, 24.07], [1.14, 5.88, 2.4], [1.09, 1.11, 2.41], [5.36, 12.13, 3.07], [5.33, 7.3, 3.09], [8.27, 13.34, 3.77], [8.27, 8.44, 3.78], [2.44, 3.54, 3.83], [2.45, 8.41, 3.83], [5.37, 4.74, 4.47], [5.38, 9.61, 4.47], [1.12, 1.23, 5.22], [1.14, 6.11, 5.22], [6.75, 7.29, 5.87], [6.74, 12.17, 5.89], [4.02, 7.26, 5.89], [4.03, 2.4, 5.9], [1.14, 8.46, 6.51], [1.14, 3.58, 6.53], [5.4, 4.91, 7.3], [5.38, 9.84, 7.31], [8.31, 11.02, 8.0], [8.34, 6.15, 7.92], [2.5, 10.98, 7.97], [2.49, 6.08, 7.99], [5.4, 7.28, 8.61], [5.42, 12.2, 8.75], [1.14, 8.64, 9.33], [1.16, 3.78, 9.32], [6.72, 9.81, 9.85], [6.85, 5.03, 9.83], [3.77, 9.65, 10.06], [4.0, 4.84, 10.04], [1.18, 6.24, 10.94], [1.19, 1.36, 10.97], [5.18, 11.23, 11.51], [5.3, 6.7, 11.37], [0.11, 8.8, 11.86], [0.2, 3.92, 11.84], [3.12, 8.04, 12.39], [3.14, 3.26, 12.43], [7.44, 11.2, 12.89], [7.42, 6.21, 12.98], [1.79, 9.9, 13.81], [4.36, 5.09, 13.99], [1.69, 5.06, 13.85], [4.49, 9.84, 13.92], [7.33, 8.71, 14.46], [7.31, 13.57, 14.45], [3.08, 2.43, 15.23], [3.12, 7.35, 15.16], [0.21, 1.3, 15.81], [0.18, 6.19, 15.82], [5.99, 11.05, 15.92], [6.02, 6.2, 15.92], [3.09, 9.84, 16.55], [3.1, 4.99, 16.53], [7.34, 13.4, 17.28], [7.34, 8.53, 17.29], [1.73, 7.34, 17.91], [1.74, 2.46, 17.91], [4.45, 7.36, 17.99], [4.45, 12.24, 18.0], [7.35, 6.18, 18.6], [7.36, 11.05, 18.59], [3.1, 9.72, 19.36], [3.11, 4.84, 19.37], [0.19, 3.61, 19.99], [0.2, 8.49, 20.0], [6.03, 3.67, 20.06], [6.01, 8.56, 20.07], [3.12, 7.38, 20.68], [3.11, 2.49, 20.69], [7.37, 5.94, 21.38], [7.39, 10.93, 21.4], [1.72, 4.74, 21.91], [1.75, 9.66, 21.92], [4.54, 4.93, 22.09], [7.46, 6.05, 3.74], [7.5, 10.94, 3.8], [3.25, 6.01, 3.81], [3.24, 10.9, 3.84], [7.5, 4.85, 5.84], [7.5, 9.74, 5.88], [3.27, 9.7, 5.9], [3.26, 4.83, 5.9], [7.54, 13.4, 7.95], [7.52, 8.53, 7.94], [3.26, 8.5, 7.97], [3.28, 3.62, 8.0], [3.29, 2.4, 10.16], [3.26, 7.25, 10.1], [7.49, 7.42, 10.19], [7.44, 12.2, 10.25], [6.24, 9.0, 12.13], [1.05, 7.42, 13.66], [1.06, 2.51, 13.64], [5.24, 7.39, 13.74], [5.16, 12.2, 13.83], [0.95, 8.59, 15.81], [0.94, 3.72, 15.83], [5.22, 8.58, 15.92], [5.21, 3.72, 15.91], [0.97, 9.77, 17.91], [0.98, 4.9, 17.92], [5.22, 4.92, 17.99], [5.22, 9.81, 18.0], [0.98, 1.23, 20.01], [0.98, 6.1, 20.0], [5.24, 6.14, 20.06], [5.24, 11.0, 20.08], [5.85, 4.0, 11.98]], "top_of_the_easiest_route_A": [[5.26, 6.21, 0.24], [5.37, 11.35, 0.3], [1.02, 3.48, 0.87], [1.04, 8.43, 1.06], [6.68, 4.68, 1.79], [3.84, 9.62, 1.83], [6.82, 9.65, 1.85], [3.94, 4.65, 1.85], [4.6, 9.84, 22.17], [7.44, 8.48, 22.81], [7.35, 13.24, 23.09], [3.24, 3.05, 23.46], [3.14, 7.98, 23.46], [8.26, 5.86, 23.91], [8.46, 10.73, 23.94], [2.21, 10.49, 0.03], [5.4, 8.66, 0.21], [7.33, 7.24, 1.54], [7.44, 12.09, 1.56], [3.24, 7.19, 1.64], [3.24, 2.31, 1.65], [5.28, 12.27, 22.18], [5.28, 7.36, 22.19], [1.08, 7.25, 22.24], [1.07, 2.35, 22.29], [2.49, 5.52, 24.07], [1.15, 5.88, 2.38], [1.1, 1.1, 2.4], [5.36, 12.13, 3.06], [5.33, 7.29, 3.08], [8.27, 13.33, 3.75], [8.28, 8.43, 3.75], [2.45, 3.54, 3.82], [2.45, 8.41, 3.82], [5.38, 4.74, 4.44], [5.38, 9.61, 4.45], [1.12, 1.21, 5.19], [1.14, 6.1, 5.22], [6.74, 7.27, 5.82], [6.74, 12.15, 5.84], [4.04, 7.26, 5.86], [4.05, 2.39, 5.88], [1.13, 8.44, 6.5], [1.16, 3.56, 6.44], [5.42, 4.87, 7.27], [5.4, 9.86, 7.29], [8.23, 10.97, 7.95], [8.32, 6.07, 7.88], [2.52, 10.98, 7.95], [2.5, 6.07, 7.94], [5.41, 7.26, 8.53], [5.52, 12.2, 8.86], [1.09, 8.38, 9.27], [1.18, 3.78, 9.11], [6.67, 9.66, 9.85], [6.83, 4.89, 9.84], [3.9, 9.72, 9.98], [4.01, 4.87, 10.03], [1.16, 6.1, 10.81], [1.21, 1.03, 10.51], [5.35, 11.23, 11.64], [5.42, 6.94, 11.23], [-0.08, 8.56, 11.73], [0.6, 3.47, 11.57], [3.2, 8.42, 12.26], [3.12, 3.26, 12.48], [7.29, 11.58, 13.72], [7.57, 6.27, 12.62], [1.59, 9.9, 13.74], [4.23, 5.0, 14.3], [1.31, 5.02, 13.68], [4.39, 9.92, 14.0], [7.27, 8.7, 14.24], [7.14, 14.1, 14.54], [3.0, 2.43, 15.34], [3.1, 7.35, 15.16], [0.19, 1.33, 15.88], [0.22, 6.19, 15.94], [5.96, 11.06, 16.01], [5.99, 6.25, 16.06], [3.07, 9.79, 16.56], [3.05, 5.04, 16.67], [7.34, 13.41, 17.32], [7.32, 8.54, 17.27], [1.72, 7.37, 17.92], [1.7, 2.47, 17.94], [4.42, 7.39, 18.02], [4.39, 12.23, 18.08], [7.35, 6.19, 18.62], [7.34, 11.06, 18.62], [3.09, 9.71, 19.36], [3.09, 4.85, 19.44], [0.18, 3.6, 20.02], [0.2, 8.5, 20.01], [6.02, 3.68, 20.08], [6.01, 8.56, 20.06], [3.11, 7.39, 20.7], [3.11, 2.48, 20.71], [7.37, 5.93, 21.4], [7.38, 10.92, 21.41], [1.71, 4.75, 21.92], [1.74, 9.65, 21.93], [4.53, 4.93, 22.11], [7.48, 6.04, 3.73], [7.51, 10.94, 3.78], [3.24, 6.01, 3.8], [3.25, 10.9, 3.83], [7.51, 4.83, 5.82], [7.51, 9.71, 5.82], [3.27, 9.7, 5.88], [3.28, 4.82, 5.88], [7.52, 13.34, 7.9], [7.53, 8.5, 7.87], [3.26, 8.49, 7.93], [3.33, 3.61, 7.98], [3.32, 2.41, 10.19], [3.27, 7.28, 10.06], [7.57, 7.27, 10.02], [7.61, 10.15, 11.98], [3.28, 5.94, 12.31], [1.2, 7.42, 13.5], [1.02, 2.51, 13.74], [5.23, 7.25, 13.66], [5.01, 12.3, 13.94], [0.89, 8.58, 15.75], [0.89, 3.76, 15.82], [5.23, 8.56, 15.84], [5.17, 3.69, 16.08], [0.96, 9.78, 17.91], [0.96, 4.89, 17.96], [5.2, 4.95, 18.07], [5.21, 9.79, 17.99], [0.98, 1.22, 20.02], [0.97, 6.12, 20.02], [5.23, 6.16, 20.1], [5.24, 11.0, 20.09], [5.72, 4.24, 12.12]]}, "notes_on_the_results": {"doubts": ["For Ti in place of Cu, with one Cu vacancy, at the boundary: in this narrow cell it can travel through its periodic image, by a closed row of displaced atoms or by leaving a part of itself behind, which is no lone defect's route. Such forms, and the hops whose proposed paths do so, were set aside. ", "For Ti in place of Cu, with one Cu vacancy, at the boundary: its route along [1-10] passes a form with an atom on another element's site, and such routes weren't sought systematically.", "For Ti in place of Cu, with one Cu vacancy, at the boundary: its route along [11-1] passes a form with an atom on another element's site, and such routes weren't sought systematically.", "For Ti in place of Cu, with one Cu vacancy, in the perfect crystal: its lowest form has an atom on another element's site, and might come apart. Such forms weren't sought systematically, so other cells may have one that was missed. In r²SCAN, at the relaxations' settings, it lies 0.99 eV under the lowest relaxed form with none, from which its barriers would be that much lower. The relaxed hops of its routes don't pass that form, so its barriers assume equilibrium between the forms, and leaving it may take more.", "For Ti in place of Cu, with one Cu vacancy, in the perfect crystal: its route in any direction passes a form with an atom on another element's site, and such routes weren't sought systematically."]}, "run_times": ["search for forms and paths on the learned potential PET-MAD, 2 runs (137 atoms): 2,835 to 7,331 s each on 16 vCPUs (AMD EPYC).", "r²SCAN relaxations of forms, paths and saddles in the DFT code, 47 runs (137 atoms): 17 to 281 s each on one H100.", "force constants on the learned potential PET-MAD, from which DFT's optimiser starts, 42 runs (137 atoms): 34 to 311 s each on 8 vCPUs (AMD EPYC, Intel Xeon).", "search for forms and paths on the learned potential PET-MAD, 29 runs (95 to 137 atoms): 3 to 2,572 s each on 8 vCPUs (AMD EPYC, Intel Xeon).", "r²SCAN single point, with a search for lower electronic states, in the DFT code, 21 runs (95 to 137 atoms): 20 to 44 s each on one H100.", "PBEsol stresses of the perfect crystal, for its lattice, in the DFT code (6 atoms): 51 s on 16 vCPUs (AMD EPYC).", "PBEsol single point, with a search for lower electronic states, in the DFT code, 9 runs (95 to 137 atoms): 16 to 29 s each on one H100.", "RPBE stresses of the perfect crystal, for its lattice, in the DFT code (6 atoms): 49 s on 16 vCPUs (AMD EPYC).", "RPBE single point, with a search for lower electronic states, in the DFT code, 10 runs (95 to 138 atoms): 15 to 20 s each on one H100.", "r²SCAN single point, with a search for lower electronic states, in the DFT code (138 atoms): 25 s on one H200.", "PBEsol single point, with a search for lower electronic states, in the DFT code (138 atoms): 15 s on one H200.", "r²SCAN relaxations of forms, paths and saddles in the DFT code, 9 runs (95 atoms): 286 to 2,539 s each on 8 vCPUs (AMD EPYC, AMD EPYC 9755, Intel Xeon, Intel Xeon 6975P-C).", "r²SCAN single point, with a search for lower electronic states, in the DFT code (96 atoms): 247 s on 8 vCPUs (AMD EPYC).", "PBEsol single point, with a search for lower electronic states, in the DFT code (96 atoms): 120 s on 8 vCPUs (AMD EPYC).", "RPBE single point, with a search for lower electronic states, in the DFT code (96 atoms): 129 s on 8 vCPUs (AMD EPYC)."]}